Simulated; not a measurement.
{"formula": "C10H15N3O5", "space_group": "P2_1", "property": "Bader charges", "method": {"name": "r²SCAN+rVV10, with Bader's analysis of the density", "program": "our DFT code", "known_error": "In our tests on over 100 crystals, our DFT code's and VASP's mean charges of an element differed by 0.01 e in the median, and by about 0.3 e at most, in perchlorates, where our DFT code's match a calculation with all the electrons."}, "notes": ["Sites are numbered by element in the order of the structure's list, and are given only where an element's atoms differ by 0.05 e or more.", "A Bader charge is not an oxidation state: in a salt it's usually smaller, and in an alloy it also counts how the atoms share the space.", "Our own script averages the atoms' charges, and gives any maximum of the density on a bond between two like atoms of a non-metal or metalloid to those atoms.", "The remaining notes are on the crystal's structure and ground state.", "In a crystal of molecules, the gap in r²SCAN+rVV10 was typically 35 to 45% narrower than by G₀W₀ in our tests."], "structure": {"cell": {"a": 4.875, "b": 12.905, "c": 8.74, "beta": 92.28}, "sites": [["C", "2a", 0.0159, 0.0026, 0.1361], ["C", "2a", 0.1017, 0.6754, 0.7968], ["C", "2a", 0.1559, 0.078, 0.5062], ["C", "2a", 0.1921, 0.9628, 0.5383], ["C", "2a", 0.185, 0.5, 0.976], ["C", "2a", 0.2521, 0.4016, 0.0582], ["C", "2a", 0.2757, 0.0915, 0.3494], ["C", "2a", 0.339, 0.5929, 1.0001], ["C", "2a", 0.454, 0.9373, 0.4553], ["C", "2a", 0.4606, 0.8275, 0.3938], ["H", "2a", 0.1524, 0.9379, 0.1585], ["H", "2a", 0.0555, 0.6051, 0.4907], ["H", "2a", 0.0228, 0.9176, 0.4856], ["H", "2a", 0.0757, 0.3492, 0.0471], ["H", "2a", 0.1721, 0.8696, 0.7144], ["H", "2a", 0.2781, 0.1226, 0.5905], ["H", "2a", 0.2659, 0.8108, 0.3308], ["H", "2a", 0.2977, 0.414, 0.1804], ["H", "2a", 0.3786, 0.1657, 0.3355], ["H", "2a", 0.3747, 0.168, 0.8652], ["H", "2a", 0.3667, 0.3352, 0.8009], ["H", "2a", 0.3682, 0.4517, 0.4667], ["H", "2a", 0.3998, 0.0362, 0.8274], ["H", "2a", 0.4479, 0.7937, 0.9587], ["H", "2a", 0.474, 0.7751, 0.4921], ["O", "2a", 0.0628, 0.7487, 0.7058], ["O", "2a", 0.2131, 0.9437, 0.6973], ["O", "2a", 0.3123, 0.3084, 0.6988], ["O", "2a", 0.4627, 0.0102, 0.33], ["O", "2a", 0.4869, 0.358, 0.9877], ["N", "2a", 0.0614, 0.0876, 0.2234], ["N", "2a", 0.2921, 0.6772, 0.9126], ["N", "2a", 0.467, 0.0993, 0.8883]], "relaxed_in": "r²SCAN+rVV10", "starting_structure": "a measured one from the Crystallography Open Database"}, "values": {"mean_charges_e": {"C": 0.65, "H": 0.23, "O": -1.19, "N": -1.32}, "charges_of_unlike_sites_e": {"C1": 0.45, "C2": 1.92, "C3": 0.01, "C4": 0.55, "C5": 0.09, "C6": 0.51, "C7": 0.85, "C8": 1.16, "C9": 0.45, "C10": 0.54, "H1": 0.15, "H2": 0.05, "H3": 0.04, "H4": 0.03, "H5": 0.64, "H6": 0.05, "H7": 0.03, "H8": 0.05, "H9": 0.08, "H10": 0.46, "H11": 0.62, "H12": 0.02, "H13": 0.52, "H14": 0.62, "H15": 0.03, "O1": -1.27, "O2": -1.21, "O3": -1.19, "O4": -1.11, "O5": -1.19}, "mean_basin_volumes_Å3": {"C": 7.0, "H": 4.9, "O": 15.6, "N": 14.4}}, "ground_state": {"method": "r²SCAN+rVV10", "program": "our DFT code", "energy_above_hull_meV_per_atom": 196, "magnetic_order": "none"}, "notes_on_the_results": {"notes": ["The basins leave out 4% of the cell, where the density is under 0.001 electrons per bohr³.", "The remaining notes are on the crystal's structure and ground state.", "Its volume ends 5% smaller than in the measured structure from which it began. The calculation leaves out thermal and zero-point expansion."]}, "run_times": {"this_property": ["Our DFT code, r²SCAN+rVV10 single point with Bader charges (66 atoms, 72 k-points): 44 s on 16 vCPUs (Intel Xeon)."]}}